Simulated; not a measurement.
{"formula": "Sc5Rh2", "space_group": "C2/c", "property": "plasma frequency and Fermi velocity", "method": {"name": "r²SCAN", "program": "The DFT code and BoltzTraP2 26.3.1", "known_error": "In our tests on 28 metals, its plasma frequencies missed the measured ones by 13% in the median and were mostly too high, most of all in the magnets Fe and FeSn, at 1.7 and 2.6 times the measured."}, "notes": ["BoltzTraP2 interpolated the bands from 1567 irreducible k-points. The sums over the Fermi surface are at 300 K, without spin–orbit coupling. The plasma frequency is Drude's, unscreened. All electrons are taken to have one mean free path λ, which isn't calculated. Correlations that make electrons heavier are left out."], "structure": {"cell": {"a": 14.726, "b": 6.079, "c": 6.641, "beta": 96.7}, "sites": [["Sc", "4e", 0, 0.0712, 0.25], ["Sc", "8f", 0.0926, 0.3719, 0.92], ["Sc", "8f", 0.222, 0.0608, 0.3135], ["Rh", "8f", 0.1103, 0.2192, 0.5659]], "relaxed_in": "r²SCAN", "starting_structure": "a calculated one from the Alexandria database"}, "values": {"plasma_frequency_eV": 1.55, "rms_fermi_velocity_1e5_m_per_s": 1.35, "resistivity_times_mean_free_path_1e-16_ohm_m2": 31.1, "lowest_plasma_frequency_eV": 1.31, "highest_plasma_frequency_eV": 1.78, "resistivity_times_mean_free_path_along_best_axis_1e-16_ohm_m2": 25.3, "resistivity_times_mean_free_path_along_worst_axis_1e-16_ohm_m2": 41.0}, "ground_state": {"method": "r²SCAN", "program": "dft", "energy_above_hull_meV_per_atom": 19, "magnetic_order": "none"}, "notes_on_the_results": {"notes": ["The plasma frequency is 1.78 eV at 13° from the normal to the ab plane, 1.52 along b and 1.31 at 13° from a, with a root mean square of 1.55. On their own k-mesh, these sums have 1.06 states per eV and atom at the Fermi level.", "The resistivity times λ is 25.3 × 10⁻¹⁶ Ω m² at 20° from the normal to the ab plane, 30.6 along b and 41.0 at 20° from a, with a harmonic mean of 31.1."]}, "run_times": {"this_property": ["r²SCAN single point with band energies, 8 runs (14 atoms, 162 k-points): from 16 s (bands at 69 k-points) to 46 s (bands at 784 k-points) on 16 vCPUs (AMD EPYC), summing to 4.3 min.", "BoltzTraP2, band interpolation and Boltzmann transport, 4 runs (14 atoms, 10 bands): from 3 s (69 irreducible k-points) to 11 s (1,567 irreducible k-points) on 4 vCPUs (Intel Xeon), summing to 21 s.", "Together these used 70 vCPU-minutes."]}}